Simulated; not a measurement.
{"formula": "AgVO(AsO4)", "space_group": "C2/c", "property": "electronic permittivity and Born charges", "method": {"name": "HSE06 perturbation theory, with the ions held, on the structure from r²SCAN+U (U = 1 eV on V), in its magnetic order", "program": "dft", "known_error": "In our tests of HSE06 on 15 magnetic insulators, beside four in which it gave no value or didn't finish, the electronic permittivity was typically 6% from the measured one, and no crystal's mean error was much over 10%, except in two compounds of Eu, whose values were 20 and 51% too high."}, "notes": ["The indices and the reflectance, at normal incidence, hold well below the gap and above the vibrations, and the polarisability is by Clausius and Mossotti's relation. A single permittivity is a mean over directions, and the single index and the reflectance follow from the mean electronic permittivity. The principal indices are listed lowest first, and the birefringence is their spread.", "Tensors have x along a and y in the plane of a and b, and a Born tensor is that of the atom at its site's listed position, with a row for each direction of the field. An element's sites are numbered in the structure's order.", "The remaining notes are on the crystal's structure and ground state.", "r²SCAN+U can choose the wrong magnetic order, or give one to a crystal that really has none.", "A U can give moments to a compound with one d electron that really has none, as it does the metal SrVO₃, and VO₂, whose ions really pair."], "caution": "Some of these results are doubtful; see the notes after them.", "values": {"electronic_permittivity": 4.97, "refractive_index": 2.23, "principal_refractive_indices": [2.041, 2.103, 2.517], "birefringence": 0.476, "reflectance_below_the_gap": 0.145, "electronic_polarisability_Å3_per_formula_unit": 13.0, "electronic_permittivity_tensor": [[4.48, 0, -0.77], [0, 4.42, 0], [-0.77, 0, 6.01]], "born_charges_e": [{"site": "Ag", "mean": 1.41, "tensor": [[1.48, 0, 0.08], [0, 1.42, 0], [0.1, 0, 1.34]]}, {"site": "V", "mean": 6.96, "tensor": [[5.61, -0.12, -2.81], [0.64, 4.76, -0.15], [-1.86, 1.78, 10.52]]}, {"site": "As", "mean": 4.14, "tensor": [[3.92, 0, 0.78], [0, 4.63, 0], [-0.33, 0, 3.89]]}, {"site": "O1", "mean": -3.89, "tensor": [[-2.34, 0, 3.0], [0, -1.32, 0], [2.95, 0, -8.01]]}, {"site": "O2", "mean": -2.11, "tensor": [[-1.62, 0.26, 0.32], [0.19, -2.73, -0.79], [0.34, -0.73, -1.99]]}, {"site": "O3", "mean": -2.2, "tensor": [[-2.71, -0.86, -0.84], [-0.88, -2.02, -0.43], [-0.77, -0.52, -1.88]]}]}, "structure": {"cell": {"a": 6.691, "b": 8.902, "c": 7.015, "beta": 113.73}, "sites": [["Ag", "4e", 0, 0.3289, 0.25], ["V", "4a", 0, 0, 0], ["As", "4e", 0, 0.6864, 0.25], ["O", "4e", 0, 0.0547, 0.25], ["O", "8f", 0.1081, 0.2047, 0.6161], ["O", "8f", 0.1913, 0.4282, 0.9176]], "relaxed_in": "r²SCAN+U (U = 1 eV on V)", "starting_structure": "a calculated one from the Alexandria database"}, "ground_state": {"method": "r²SCAN+U", "program": "dft", "energy_above_hull_meV_per_atom": 14, "magnetic_order": "antiferromagnetic", "kind_of_order_is_decided_in_this_method": false}, "notes_on_the_results": {"notes": ["Where the gap without exact exchange is narrow or closed, as it is here, HSE06's electronic permittivity can be far off.", "The structure's stability wasn't tested in HSE06. In r²SCAN+U a vibration at Γ is imaginary, at 344i cm⁻¹.", "The remaining notes are on the crystal's structure and ground state.", "The crystal lies 14 meV per atom above another structure of this formula, one built by analogy with a form of NaVAsO₅, in space group P2_1/c.", "The magnetic order is undecided, since the lowest states are too close to rank with confidence."]}, "run_times": {"this_property": ["HSE06 single point (32 atoms, 24 k-points, spin-polarised): 11 min on 16 vCPUs (Intel Xeon).", "HSE06 DFPT permittivity and Born charges with their ground state (32 atoms, 24 k-points, further k-points of its own for the field's response, spin-polarised): 30 min on 32 vCPUs (Intel Xeon).", "Together these used 19 vCPU-hours."]}}